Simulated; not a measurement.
{"formula": "Ba2CoF6", "space_group": "I4/mmm", "property": "barrier to an ion's migration", "of": {"ion": "F", "charge": -1, "mechanism": "interstitial", "path": "the easiest"}, "method": {"name": "a search for hops in the learned potential PET-OMat, which gave no path to be calculated in r²SCAN+U (U = 2.3 eV on Co)", "program": "UPET 0.3.1 and ASE 3.30", "known_error": "For insulators' own interstitials we have compared only four barriers with measurements, and plain r²SCAN was 0.2 to 0.4 eV too low for F in three fluorites, and 0.06 for Ag in AgBr; none of those tests was on a magnet."}, "notes": ["Within one search, any second potential only recalculates the energies, with no atom moved, and its figures aren't given here.", "The remaining notes are on the crystal's structure and ground state.", "In our tests on five chlorides and bromides, the gap in r²SCAN with a U was up to 1.5 eV too narrow. We have tested no fluoride, whose gap may be several eV too narrow.", "r²SCAN+U can choose the wrong magnetic order, or give one to a crystal that really has none."], "caution": "Some of these results are doubtful; see the notes after them.", "structure": {"cell": {"a": 4.117, "c": 16.07}, "sites": [["Ba", "4e", 0, 0, 0.3491], ["Co", "2a", 0, 0, 0], ["F", "4c", 0, 0.5, 0], ["F", "4d", 0, 0.5, 0.25], ["F", "4e", 0, 0, 0.1221]], "relaxed_in": "r²SCAN+U (U = 2.3 eV on Co)", "starting_structure": "a calculated one from the Materials Project"}, "values": {"barrier_eV": null}, "ground_state": {"method": "r²SCAN+U", "program": "dft", "energy_above_hull_meV_per_atom": 7, "magnetic_order": "antiferromagnetic"}, "notes_on_the_results": {"notes": ["No barrier is given, since the perfect crystal is unstable in the learned potential PET-OMat: relaxed from small random shifts, its atoms end up to 0.5 Å from their sites, and its energy falls by 8 meV per atom, which is too far for the search to follow hops between those sites. That rests on structures that the potential relaxed and DFT didn't.", "The remaining notes are on the crystal's structure and ground state.", "Another structure of this formula, one built by analogy with a form of Ba₂CuF₆, in space group Cmce, lies 5 meV per atom below the crystal."]}, "run_times": {"this_property": ["The learned potential PET-OMat, relaxations and nudged elastic bands for an interstitial's hops, unfinished (73 atoms): 13 s on 16 vCPUs (Intel Xeon)."]}}